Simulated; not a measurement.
{"formula": "La3MoO7", "space_group": "Pmn2_1", "property": "Bader charges", "method": {"name": "r²SCAN+U (U = 2.7 eV on Mo), with Bader's analysis of the density", "program": "our DFT code", "known_error": "In our tests on over 100 crystals, our DFT code's and VASP's mean charges of an element differed by 0.01 e in the median, and by about 0.3 e at most, in perchlorates, where our DFT code's match a calculation with all the electrons."}, "notes": ["Sites are numbered by element in the order of the structure's list, and are given only where an element's atoms differ by 0.05 e or more.", "A Bader charge is not an oxidation state: in a salt it's usually smaller, and in an alloy it also counts how the atoms share the space.", "Our own script averages the atoms' charges, and gives any maximum of the density on a bond between two like atoms of a non-metal or metalloid to those atoms.", "The remaining notes are on the crystal's structure and ground state.", "The gap in r²SCAN+U may be too narrow, but a U on Mo or W can also open a gap in a crystal that is really a metal.", "r²SCAN+U can choose the wrong magnetic order, or give one to a crystal that really has none.", "A U can give moments to a compound with one d electron that really has none, as it does the metal SrVO₃, and VO₂, whose ions really pair.", "With a U, an order of the d orbitals can distort a crystal far more than it really does."], "caution": "The crystal's structure or ground state is in some doubt; see the notes after the results.", "structure": {"cell": {"a": 11.149, "b": 7.716, "c": 7.625}, "sites": [["La", "2a", 0, 0.2414, 0], ["La", "2a", 0, 0.7419, 0.0624], ["La", "4b", 0.2216, 0.499, 0.73], ["La", "4b", 0.2244, 0.9982, 0.3407], ["Mo", "2a", 0, 0.2534, 0.5319], ["Mo", "2a", 0, 0.7527, 0.5366], ["O", "2a", 0, 0.0043, 0.4631], ["O", "2a", 0, 0.5037, 0.6081], ["O", "4b", 0.12, 0.7139, 0.344], ["O", "4b", 0.1214, 0.2148, 0.7324], ["O", "4b", 0.1259, 0.7906, 0.7065], ["O", "4b", 0.1311, 0.4956, 0.0109], ["O", "4b", 0.1316, 0.9974, 0.0641], ["O", "4b", 0.1336, 0.2922, 0.3842]], "relaxed_in": "r²SCAN+U (U = 2.7 eV on Mo)", "starting_structure": "a calculated one from the Materials Project"}, "values": {"mean_charges_e": {"La": 2.15, "Mo": 2.64, "O": -1.3}, "charges_of_unlike_sites_e": {"O1": -1.24, "O2": -1.24, "O3": -1.3, "O4": -1.31, "O5": -1.26, "O6": -1.38, "O7": -1.38, "O8": -1.23}, "mean_basin_volumes_Å3": {"La": 18.4, "Mo": 9.4, "O": 14.2}}, "ground_state": {"method": "r²SCAN+U", "program": "our DFT code", "energy_above_hull_meV_per_atom": 6, "magnetic_order": "ferromagnetic", "kind_of_order_is_decided_in_this_method": false}, "notes_on_the_results": {"notes": ["The remaining notes are on the crystal's structure and ground state.", "The crystal's relaxation began in space group Pnma with 44 atoms in the primitive cell, and didn't keep that symmetry.", "The crystal lies 6 meV per atom above another structure of this formula, one from the Materials Project in space group P2_12_12_1.", "The magnetic order is undecided, since the lowest states are too close to rank with confidence.", "The gap depends on the order: in r²SCAN+U and on the same k-points, another state, with opposed spins and no net moment, has a gap that is 0.10 eV wider."]}, "run_times": {"this_property": ["Our DFT code, r²SCAN+U single point with Bader charges (44 atoms, 72 k-points, spin-polarised): 3.0 min on 16 vCPUs (AMD EPYC)."]}}